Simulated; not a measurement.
{"formula": "SrYNi2As2", "space_group": "P-3m1", "property": "electric field gradients and quadrupole couplings", "method": {"name": "r²SCAN", "program": "our DFT code", "known_error": "In our tests on 74 crystals, 83 quadrupole couplings of various elements lay typically 10% from the measured ones, and within 25% four times in five, though small ones can be far off."}, "notes": ["The gradients are for atoms at rest. Vzz is the tensor's principal value of largest size. A coupling is the size of eQVzz/h, for the isotope's tabulated quadrupole moment Q (Stone, IAEA, INDC(NDS)-0833, 2021).", "The gradient at Ni is less sure than the known error says. In our repeats of gradients over 0.3 × 10²¹ V/m² that passed our other checks, our DFT code's and VASP's sizes differed by over a quarter at 17 of 48 sites of Ni and 12 of 44 of Ir, against 4% of all others."], "caution": "Some of these results are doubtful; see the notes after them.", "values": {"sites": {"Sr": {"Vzz_1e21_V_per_m2": -3.56, "asymmetry": 0.0, "isotope": "87Sr", "quadrupole_coupling_size_MHz": 26.3, "highest_NQR_line_MHz": 4.38}, "Y": {"Vzz_1e21_V_per_m2": -1.29, "asymmetry": 0.0}, "Ni": {"Vzz_1e21_V_per_m2": 2.55, "asymmetry": 0.0, "isotope": "61Ni", "quadrupole_coupling_size_MHz": 9.97, "highest_NQR_line_MHz": 4.99}, "As": {"Vzz_1e21_V_per_m2": -2.33, "asymmetry": 0.0, "Vzz_axis": "along c", "isotope": "75As", "quadrupole_coupling_size_MHz": 17.5, "highest_NQR_line_MHz": 8.76}}}, "structure": {"cell": {"a": 4.049, "c": 8.356}, "sites": [["Sr", "1a", 0, 0, 0], ["Y", "1b", 0, 0, 0.5], ["Ni", "2d", "1/3", "2/3", 0.2756], ["As", "2d", "1/3", "2/3", 0.7331]], "relaxed_in": "r²SCAN", "starting_structure": "a calculated one from the Alexandria database"}, "ground_state": {"method": "r²SCAN", "program": "our DFT code", "energy_above_hull_meV_per_atom": 9, "magnetic_order": "none"}, "notes_on_the_results": {"notes": ["By Löwdin's projections, As's p orbital along the axis of Vzz holds 1.41 electrons, and the two across it 1.31 each on average. These counts move charge from anions to cations, so they compare only between sites with like neighbours, and to about 0.03 electron. In our tests an imbalance of under 0.2 electron followed the gradient poorly.", "At Sr, Y and Ni, a coarser mesh of k-points may change the gradient by up to a quarter, or by 0.04 × 10²¹ V/m² where it is small."]}, "run_times": {"this_property": ["Our DFT code, r²SCAN single point with electric field gradients (6 atoms, 4,000 k-points): 15 s on 16 vCPUs (AMD EPYC).", "Our DFT code, r²SCAN single point with electric field gradients (6 atoms, 1,944 k-points): 33 s on 4 vCPUs (AMD EPYC).", "Our DFT code, r²SCAN single point (6 atoms, 882 k-points): 20 s on 4 vCPUs (AMD EPYC).", "Together these used 7.5 vCPU-minutes."]}}